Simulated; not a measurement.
{"formula": "Li2Pb3NpS6", "space_group": "C2/m", "property": "refractive index and optical absorption", "method": {"name": "r²SCAN by independent particles, moved to HSE06's gap, without excitons, local fields, phonons or spin–orbit coupling", "program": "dft", "known_error": "We have no test on magnets, and in our tests on 54 other crystals with direct gaps over 1.2 eV, it missed the refractive index measured below the gap by 3% on average."}, "notes": ["In a magnet one shift for all transitions is crude, and those within an ion's own shell, which colour many such crystals, are missing. With Pb and Np, spin–orbit coupling could lower the edge by anything from almost nothing to about 1.2 eV, and no value from this spectrum is corrected for that. If p, d or f levels of Pb and Np form a band edge, spin–orbit coupling mixes them, which can brighten a weak or forbidden transition, though not one that parity forbids, and can shrink the spread between polarisations. r²SCAN misplaces the f levels of Np, so the transitions from or to them are unreliable.", "Spin–orbit coupling, which is left out, splits a partly filled f shell, and may change the gap and this spectrum markedly.", "The onsets share the error of HSE06's gap. We have no test on such magnets, and in our tests on four magnetic dioxides of actinides HSE06 missed the measured gap by 0.3 eV on average.", "The remaining notes are on the crystal's structure and ground state.", "A partly filled 5f shell has several states in r²SCAN, and a calculation can end in one that is up to 0.1 eV per atom above the lowest, with another gap and another ranking of the magnetic orders.", "The ground state's moments on neptunium are the spins alone, without the orbital moments that spin–orbit coupling brings. The real moments on neptunium, and their order, may be quite different, or they may vanish.", "r²SCAN puts the filled 5f levels of neptunium too high and the empty ones too low, so the real gap may be much wider than r²SCAN's.", "With spin–orbit coupling a gap in r²SCAN is usually too narrow, so it needn't be nearer the real one than the gap without.", "r²SCAN can choose the wrong magnetic order, or give one to a crystal that really has none."], "caution": "Some of these results are doubtful; see the notes after them.", "structure": {"cell": {"a": 6.937, "b": 12.114, "c": 7.11, "beta": 107.77}, "sites": [["Li", "4g", 0, 0.1843, 0], ["Pb", "2c", 0, 0, 0.5], ["Pb", "4h", 0, 0.3328, 0.5], ["Np", "2b", 0, 0.5, 0], ["S", "4i", 0.2655, 0, 0.2451], ["S", "8j", 0.2381, 0.3407, 0.2172]], "relaxed_in": "r²SCAN", "starting_structure": "a calculated one from the Alexandria database"}, "values": {"refractive_index_at_long_wavelengths": 2.74, "electronic_permittivity": 7.52, "refractive_index_at_589_nm": 3.04, "refractive_index_at_589_nm_by_polarisation": {"at 4° from a": 2.95, "at 9° from b": 3.0, "nearly perpendicular to the ab plane": 3.17}, "birefringence_at_long_wavelengths": 0.152, "birefringence_at_589_nm": 0.223, "abbe_number": null, "onset_of_direct_absorption_at_1_per_μm_eV": 2.22, "onset_above_band_gap_eV": 0.23, "onset_of_direct_absorption_at_10_per_μm_eV": 3.18, "direct_absorption_at_589_nm_per_μm": 0.032, "efficiency_of_an_ideal_solar_cell_0.5_μm_thick_by_direct_absorption_percent": 16.2}, "ground_state": {"method": "r²SCAN", "program": "dft", "energy_above_hull_meV_per_atom": 15, "magnetic_order": "antiferromagnetic"}, "notes_on_the_results": {"notes": ["Every transition is moved up by 0.77 eV, which makes the least direct gap 2.07 eV, as in HSE06. The band gap in HSE06 is 1.99 eV, and without phonons nothing is absorbed between the two.", "The transition across r²SCAN's least direct gap is forbidden or nearly so: its Kane energy 2|p|²/m is under 0.01 eV. The first transition at that point whose mean Kane energy is 1 eV or more lies 1.65 eV higher.", "Some polarisation reaches 1 per μm at 2.19 eV, and at 2.29 eV all of them do, a spread of 0.10 eV. The first polarisation lies at 35° from c and the last at 44° from b, 88° apart.", "Up to 9 eV, the mean ε₂, smoothed by 0.1 eV, has a peak of 16 at 5.4 eV.", "Light of 589 nm lies above the direct gap, so the index there is the real part of a complex one, which we haven't tested and which can change fast with the wavelength. The mean index rises by 0.2077 from 656 to 486 nm, for an Abbe number of 9.8, which doesn't count, since the crystal absorbs at or near those wavelengths.", "Sunlight (AM1.5G) offers 14.8 mA/cm² above the band gap of 1.99 eV, of which a film 500 nm thick on a mirror, with no reflection at its front, absorbs 10.5 by direct transitions. With only the radiative loss of a perfect absorber with that gap, a film's efficiency would be 16.2%."]}, "run_times": {"this_property": ["HSE06 single point with band energies, 2 runs (24 atoms, 18 k-points, bands at 8 k-points, spin-polarised): 5.2 to 8.6 min each on 32 vCPUs (AMD EPYC).", "PBEsol+U single point, 2 runs (24 atoms, 6 k-points, spin-polarised): 11 to 43 s each on 4 vCPUs (AMD EPYC).", "PBEsol+U single point (24 atoms, 6 k-points, spin-polarised): 57 s on 16 vCPUs (AMD EPYC).", "PBEsol+U search for the lowest filling of the orbitals (24 atoms, 6 k-points, spin-polarised, light settings): 3.5 min on 4 vCPUs (AMD EPYC).", "r²SCAN single point with independent-particle optics, 2 runs (24 atoms, 80 k-points, spin-polarised): 3.4 min (1 k-point for the optics, 60 empty bands) and 65 min (129 empty bands, k·p interpolation between the k-points) on 16 vCPUs (Intel Xeon).", "Together these used 26 vCPU-hours."]}}